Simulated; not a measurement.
{"material": "ZrO2 with Ge on 6.25% of the cation sites, as a (001) film at 0% biaxial strain", "wanted": "its permittivity, stiffness and piezoelectric constants", "series": ["Fluorite oxides with 2 Ge on cation sites, in a cell of 32 formula units, as a (001) film at 0% strain: the host changes", "ZrO2 with 2 X on cation sites, in a cell of 32 formula units, as a (001) film at 0% strain: the element X changes", "ZrO2 with n Ge on cation sites, in a cell of 32 formula units, as a (001) film at 0% strain: the number n changes", "ZrO2 with 2 Ge on cation sites, in a cell of 32 formula units, as a (001) film: the strain changes"], "method": "Plane-wave PAW DFT in our DFT code, at 0 K, in a neutral periodic cell of 32 formula units, Zr30Ge2O64, with a smooth cutoff centred at 570 eV (510 in HSE06). Structures were searched with the learned potential PET-MAD, and relaxed on the forces of r²SCAN+rVV10. The cations are in one fixed quasi-random arrangement. The search for the tetragonal phase leans against forms in which Hf and Zr lose their eighth bond, so such a form can lie lower. The film is a bulk cell with no surfaces, whose plane is held at this strain from the same composition's stress-free polar phase (positive is tensile). It can stretch and shear out of that plane. The other phases are clamped to that plane, each in the lowest of the orientations that fit it best. One that wasn't found may last in an orientation that fits less well. Values in r²SCAN, PBEsol and LDA are each relaxed again in that functional, on its own lattice. Gaps are between the last filled and the first empty level on four k-points that include Γ, after a search for lower electronic states, and HSE06's are on the r²SCAN+rVV10 structures. Optical permittivities and Born charges are by perturbation theory, on k-points that our DFT code refines. The ions' harmonic response, the stiffness and the Berry phases are by finite differences on the k-point (¼, ¼, ¼).", "definitions": "Permittivities are relative and at fixed strain, stiffnesses are at fixed field, and piezoelectric constants are the proper ones. All are those of one domain, with no part from moving walls, hopping defects or a change of phase. Axes 1, 2 and 3 are x, y and z, which lie along or near each cell's a, b and c. In the polar phase a is the long axis, and c points along the polarisation as counted from the fluorite structure. The tetragonal phase has a cell like the fluorite's, and its fourfold axis is that of its largest shift, which is usually a. d33f is along the normal of the film, with the plane across it clamped. A mean is a third of the trace. Stiffnesses are the slopes of the stress in the strained state, and C13 is that of σ3. The effective polar frequency is that at which one vibration with all the Born charges' strength would give the ions' part of the permittivity. The shifts are means along axis 3, for a field or a strain along it, and linearity is tested only there. Coordinations are Hoppe's effective ones.", "known_errors": ["Mean errors of r²SCAN+rVV10 against measurements at room temperature, with marks that were set beforehand: monoclinic and polar fluorites' static permittivity, 17% on 4 values (mark 25%); bulk yttria-stabilised zirconia's static permittivity, 21% on 4 values (mark 20%) and 44% on 1 change with doping, which misses; doped tetragonal and cubic films' static permittivity, 41% on 6 values (mark 25%), which misses; yttria-stabilised zirconia's optical permittivity, 9% on 1 value (mark 10%).", "For HfO2 and its alloys alone, the sizes were off by these amounts: static permittivity −31 to +145% (8 values).", "For ZrO2 and its alloys alone, the sizes were off by these amounts: static permittivity −11 to +27% (6 values); optical permittivity +9% (1 value).", "Laboratories differ by up to about half on these permittivities. Stiffnesses, piezoelectric constants, strained films and uncompensated vacancies weren't checked against measurements.", "Against denser k-meshes, in one or two doped cells, the semilocal permittivities, stiffnesses and e33 moved by 0.2% at most, and the shears' e by under 2%, but the one k-point splits tetragonal HfO2's two equal principal values by up to 6%.", "In 16 polar cells VASP, along our DFT code's patterns of shifts, differed on average by 2.9% in the ions' part of ε33, 3.7% in e33 and 0.6% in C33.", "In 3 doped hafnias, the standard deviation between two or three quasi-random arrangements was 0 to 2% in the monoclinic phase's mean static permittivity, 1 to 5% in the polar one's, 18 to 39% in the tetragonal one's and 7 to 43% in e33.", "In 5 doped zirconias, the standard deviation between two or three quasi-random arrangements was 0 to 1% in the monoclinic phase's mean static permittivity, 1 to 10% in the polar one's, 2 to 7% in the tetragonal one's and 3 to 32% in e33."], "doubts": ["Some of these results are doubtful; see the notes after them."], "phases": {"polar orthorhombic (Pca2₁)": {"mean_static_permittivity": {"r²SCAN+rVV10": 26.9, "r²SCAN": 28.0, "PBEsol": 27.8, "LDA": 25.8}, "static_permittivity_normal_to_the_film": {"r²SCAN+rVV10": 31.1, "r²SCAN": 32.3, "PBEsol": 31.4, "LDA": 29.2}, "static_permittivity_11_22_33": {"r²SCAN+rVV10": [20.3, 29.1, 31.1], "r²SCAN": [20.7, 31.0, 32.3], "PBEsol": [21.6, 30.5, 31.4], "LDA": [20.4, 27.8, 29.2]}, "mean_optical_permittivity": {"r²SCAN+rVV10": 4.99, "r²SCAN": 4.97, "PBEsol": 5.46, "LDA": 5.44}, "e33_C_per_m2": {"r²SCAN+rVV10": -1.88, "r²SCAN": -1.74, "PBEsol": -1.76, "LDA": -1.95}, "e31_C_per_m2": {"r²SCAN+rVV10": -2.28, "r²SCAN": -2.49, "PBEsol": -2.17, "LDA": -1.67}, "e32_C_per_m2": {"r²SCAN+rVV10": -2.18, "r²SCAN": -2.08, "PBEsol": -2.07, "LDA": -2.01}, "e15_C_per_m2": {"r²SCAN+rVV10": -0.37, "r²SCAN": -0.44, "PBEsol": -0.36, "LDA": -0.24}, "e24_C_per_m2": {"r²SCAN+rVV10": 0.94, "r²SCAN": 0.96, "PBEsol": 0.94, "LDA": 0.96}, "d33f_pm_per_V": {"r²SCAN+rVV10": -4.96, "r²SCAN": -4.61, "PBEsol": -4.81, "LDA": -5.13}, "C11_C22_C33_GPa": {"r²SCAN+rVV10": [310, 373, 382], "r²SCAN": [282, 371, 380], "PBEsol": [305, 362, 369], "LDA": [351, 382, 382]}, "C23_C13_C12_GPa": {"r²SCAN+rVV10": [131, 96, 120], "r²SCAN": [131, 86, 110], "PBEsol": [129, 99, 120], "LDA": [137, 118, 142]}, "C44_C55_C66_GPa": {"r²SCAN+rVV10": [80, 63, 102], "r²SCAN": [77, 52, 93], "PBEsol": [76, 61, 99], "LDA": [80, 74, 112]}, "gap_eV": {"r²SCAN+rVV10": 4.3, "r²SCAN": 4.33, "PBEsol": 3.67, "LDA": 3.68, "HSE06": 5.44}, "lattice_constants_A": {"r²SCAN+rVV10": [5.296, 5.042, 5.069], "r²SCAN": [5.318, 5.053, 5.082], "PBEsol": [5.279, 5.033, 5.058], "LDA": [5.228, 4.998, 5.019]}, "what_explains_them_in_r²SCAN+rVV10": {"angles_deg": [90.7, 89.9, 90.0], "volume_per_cation_site_A3": 33.84, "density_g_per_cm3": 5.99, "by_element": {"Ge": {"coordination": 5.5, "bond_A": 1.917, "bader_charge_e": 2.52, "mean_born_charge_e": 4.46, "shift_against_O_pm_per_MV_per_cm": 0.6, "shift_against_O_pm_per_percent_of_strain": -0.37}, "Zr": {"coordination": 6.5, "bond_A": 2.135, "bader_charge_e": 2.69, "mean_born_charge_e": 5.36, "shift_against_O_pm_per_MV_per_cm": 1.14, "shift_against_O_pm_per_percent_of_strain": -1.36}, "O": {"coordination": 3.2, "bond_A": 2.115, "bader_charge_e": -1.34, "mean_born_charge_e": -2.65}}, "mean_stress_in_the_plane_GPa": 0.0, "anions'_mean_polar_shift_A": 0.233, "effective_polar_frequency_per_cm": 291, "ions'_part_of_the_permittivity_33": {"linear": 26.1, "between fields of ±1 MV/cm": 26.2}, "with_the_ions_clamped": {"e33_C_per_m2": 0.59, "C33_GPa": 434}, "ions'_part_of_e33_C_per_m2": {"linear": -2.47, "between strains of ±0.5%": -2.48}}}, "tetragonal (P4₂/nmc)": {"orientation": "It has its fourfold axis in the film's plane.", "mean_static_permittivity": {"r²SCAN+rVV10": 39.2, "r²SCAN": 37.2, "PBEsol": 41.5, "LDA": 38.3}, "static_permittivity_normal_to_the_film": {"r²SCAN+rVV10": 48.7, "r²SCAN": 44.7, "PBEsol": 51.6, "LDA": 47.1}, "static_permittivity's_principal_values": {"r²SCAN+rVV10": [18.2, 48.7, 50.8], "r²SCAN": [18.4, 42.9, 50.4], "PBEsol": [19.3, 51.6, 53.6], "LDA": [19.6, 46.2, 49.2]}, "mean_optical_permittivity": {"r²SCAN+rVV10": 4.99, "r²SCAN": 4.95, "PBEsol": 5.45, "LDA": 5.46}, "gap_eV": {"r²SCAN+rVV10": 4.78, "r²SCAN": 4.82, "PBEsol": 4.23, "LDA": 4.22, "HSE06": 5.91}, "lattice_constants_A": {"r²SCAN+rVV10": [5.296, 5.042, 5.068], "r²SCAN": [5.318, 5.053, 5.085], "PBEsol": [5.279, 5.033, 5.057], "LDA": [5.228, 4.998, 5.014]}, "share_of_Hf_and_Zr_with_eight_bonds_of_those_that_vacancies_allow": {"r²SCAN+rVV10": 0.8, "r²SCAN": 0.53, "PBEsol": 0.8, "LDA": 1.0}, "what_explains_them_in_r²SCAN+rVV10": {"angles_deg": [89.9, 88.4, 90.0], "volume_per_cation_site_A3": 33.82, "density_g_per_cm3": 5.993, "by_element": {"Ge": {"coordination": 4.0, "bond_A": 1.792, "bader_charge_e": 2.5, "mean_born_charge_e": 3.96, "shift_against_O_pm_per_MV_per_cm": 1.25}, "Zr": {"coordination": 6.3, "bond_A": 2.135, "bader_charge_e": 2.69, "mean_born_charge_e": 5.39, "shift_against_O_pm_per_MV_per_cm": 1.85}, "O": {"coordination": 2.9, "bond_A": 2.099, "bader_charge_e": -1.34, "mean_born_charge_e": -2.65}}, "mean_stress_in_the_plane_GPa": 1.0, "anions'_mean_tetragonal_shift_along_a_b_c_A": [0.32, 0.0, 0.06], "effective_polar_frequency_per_cm": 232, "ions'_part_of_the_permittivity_33": {"linear": 43.6, "between fields of ±1 MV/cm": 43.6}}}, "monoclinic (P2₁/c)": {"orientation": "It has its long axis (when stress-free) along the film's normal and its twofold axis in the film's plane.", "mean_static_permittivity": {"r²SCAN+rVV10": 20.3, "r²SCAN": 20.6, "PBEsol": 21.1, "LDA": 19.8}, "static_permittivity_normal_to_the_film": {"r²SCAN+rVV10": 16.9, "r²SCAN": 17.5, "PBEsol": 17.6, "LDA": 16.4}, "static_permittivity's_principal_values": {"r²SCAN+rVV10": [16.8, 21.9, 22.2], "r²SCAN": [17.4, 22.0, 22.5], "PBEsol": [17.5, 22.7, 23.1], "LDA": [16.3, 21.1, 22.0]}, "mean_optical_permittivity": {"r²SCAN+rVV10": 4.89, "r²SCAN": 4.85, "PBEsol": 5.32, "LDA": 5.3}, "gap_eV": {"r²SCAN+rVV10": 3.86, "r²SCAN": 3.9, "PBEsol": 3.29, "LDA": 3.3, "HSE06": 4.96}, "lattice_constants_A": {"r²SCAN+rVV10": [5.296, 5.042, 5.269], "r²SCAN": [5.318, 5.053, 5.304], "PBEsol": [5.279, 5.033, 5.274], "LDA": [5.228, 4.998, 5.225]}, "what_explains_them_in_r²SCAN+rVV10": {"angles_deg": [98.2, 90.0, 90.0], "volume_per_cation_site_A3": 34.81, "density_g_per_cm3": 5.822, "by_element": {"Ge": {"coordination": 5.6, "bond_A": 1.93, "bader_charge_e": 2.51, "mean_born_charge_e": 4.48, "shift_against_O_pm_per_MV_per_cm": 0.7}, "Zr": {"coordination": 6.6, "bond_A": 2.14, "bader_charge_e": 2.68, "mean_born_charge_e": 5.28, "shift_against_O_pm_per_MV_per_cm": 0.47}, "O": {"coordination": 3.3, "bond_A": 2.123, "bader_charge_e": -1.33, "mean_born_charge_e": -2.62}}, "mean_stress_in_the_plane_GPa": 2.0, "effective_polar_frequency_per_cm": 340, "ions'_part_of_the_permittivity_33": {"linear": 12.3, "between fields of ±1 MV/cm": 12.3}}}}, "r²SCAN+rVV10_structure_of_the_polar_phase": {"cell_A": [[10.592, 0.0, 0.0], [0.0, 10.084, 0.0], [0.019, -0.132, 10.137]], "fractional_positions": {"Ge": "0.9691 0.0056 0.9914; 0.7806 0.5035 0.7344", "Zr": "0.9839 0.9914 0.5009; 0.0117 0.7662 0.7588; 0.0192 0.7614 0.2469; 0.9789 0.4920 0.9969; 0.9925 0.4973 0.4970; 0.0110 0.2559 0.7443; 0.0143 0.2525 0.2477; 0.7607 0.9908 0.7513; 0.7688 0.9954 0.2433; 0.7344 0.7446 0.9893; 0.7364 0.7601 0.4974; 0.7686 0.4902 0.2554; 0.7299 0.2624 0.9975; 0.7397 0.2638 0.5082; 0.4911 0.9899 0.0000; 0.4875 0.9922 0.5023; 0.5094 0.7488 0.7465; 0.5191 0.7549 0.2500; 0.4789 0.4869 0.0063; 0.4844 0.4948 0.5025; 0.5106 0.2578 0.7524; 0.5196 0.2579 0.2572; 0.2648 0.9933 0.7564; 0.2713 0.9903 0.2524; 0.2376 0.7552 0.0036; 0.2337 0.7603 0.5049; 0.2593 0.4934 0.7525; 0.2629 0.4873 0.2525; 0.2321 0.2483 0.9997; 0.2380 0.2557 0.4997", "O": "0.8577 0.8615 0.8749; 0.8846 0.8581 0.6233; 0.8637 0.8571 0.3682; 0.9151 0.8812 0.1174; 0.9225 0.5972 0.8201; 0.8163 0.5933 0.5775; 0.9327 0.5946 0.3272; 0.8209 0.5979 0.0834; 0.8376 0.3776 0.8644; 0.8919 0.3692 0.6248; 0.8680 0.3556 0.3744; 0.8859 0.3544 0.1185; 0.9299 0.0969 0.8361; 0.8248 0.1018 0.5874; 0.9325 0.0929 0.3288; 0.8208 0.0932 0.0662; 0.6090 0.8777 0.8701; 0.6363 0.8960 0.6218; 0.6157 0.8945 0.3717; 0.6510 0.8822 0.1198; 0.6815 0.6332 0.8151; 0.5674 0.6630 0.5677; 0.6826 0.6552 0.3250; 0.5685 0.6531 0.0706; 0.5896 0.3698 0.8941; 0.6512 0.4012 0.6483; 0.6181 0.3935 0.3873; 0.6363 0.3931 0.1342; 0.6748 0.1483 0.8295; 0.5720 0.1642 0.5734; 0.6879 0.1592 0.3283; 0.5743 0.1492 0.0864; 0.3585 0.8573 0.8764; 0.3859 0.8592 0.6278; 0.3667 0.8549 0.3776; 0.4015 0.8592 0.1252; 0.4255 0.5920 0.8296; 0.3202 0.5972 0.5803; 0.4329 0.5889 0.3236; 0.3145 0.5900 0.0805; 0.3484 0.3592 0.8769; 0.3890 0.3616 0.6275; 0.3657 0.3578 0.3785; 0.3857 0.3500 0.1287; 0.4300 0.0932 0.8291; 0.3209 0.0935 0.5786; 0.4347 0.0939 0.3298; 0.3201 0.0873 0.0728; 0.0978 0.9035 0.8992; 0.1336 0.8953 0.6365; 0.1154 0.8932 0.3837; 0.1612 0.8675 0.1455; 0.1743 0.6625 0.8258; 0.0681 0.6608 0.5806; 0.1797 0.6510 0.3341; 0.0673 0.6503 0.0741; 0.1003 0.3909 0.8706; 0.1398 0.3924 0.6218; 0.1148 0.3889 0.3726; 0.1346 0.3820 0.1222; 0.1788 0.1603 0.8186; 0.0697 0.1579 0.5716; 0.1833 0.1570 0.3214; 0.0654 0.1345 0.0715"}}, "notes_on_the_results": {"doubts": ["In r²SCAN the tetragonal cell has distorted with the cell's own period, and only 53% of the Hf and Zr that could have eight bonds keep them. That can halve its permittivity. The other methods are in a less distorted form."]}, "run_times": ["one phase's search with PET-MAD, and its r²SCAN+rVV10 relaxations in our DFT code, 3 runs (96 atoms): 198 to 278 s each on 4 vCPUs (AMD EPYC).", "one phase's search with PET-MAD, and its r²SCAN+rVV10 relaxations in our DFT code, 3 runs (96 atoms): 180 to 266 s each on 8 vCPUs (AMD EPYC).", "one phase's r²SCAN+rVV10 relaxations in our DFT code as a clamped film, with starts and steps from PET-MAD, 3 runs (96 atoms): 276 to 343 s each on 8 vCPUs (AMD EPYC).", "r²SCAN+rVV10 relaxations and responses to fields and strains, for 3 phases, in our DFT code (96 atoms): 3,159 s on 16 vCPUs (AMD EPYC).", "the phases relaxed again in r²SCAN, in our DFT code, with steps from PET-MAD (96 atoms): 264 s on 8 vCPUs (AMD EPYC).", "r²SCAN relaxations and responses to fields and strains, for 3 phases, in our DFT code (96 atoms): 1,136 s on 16 vCPUs (AMD EPYC).", "the phases relaxed again in PBEsol, in our DFT code, with steps from PET-MAD (96 atoms): 205 s on 8 vCPUs (AMD EPYC).", "PBEsol relaxations and responses to fields and strains, for 3 phases, in our DFT code (96 atoms): 1,502 s on 16 vCPUs (Intel Xeon).", "the phases relaxed again in LDA, in our DFT code, with steps from PET-MAD (96 atoms): 121 s on 8 vCPUs (AMD EPYC).", "LDA relaxations and responses to fields and strains, for 3 phases, in our DFT code (96 atoms): 1,179 s on 16 vCPUs (AMD EPYC).", "HSE06 single points in our DFT code, with a search for lower electronic states (96 atoms): 22 s on one H200."]}